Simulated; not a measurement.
{"formula": "BaPu2Cl8", "space_group": "P-1", "property": "band gap", "method": {"name": "HSE06, without phonons or spin–orbit coupling", "program": "dft", "known_error": "We have no test on such magnets, and in our tests on four magnetic dioxides of actinides HSE06 missed the measured gap by 0.3 eV on average."}, "notes": ["The least direct gap is taken within one spin.", "HSE06's band edges were sought on its k-mesh, at points where the ground state's bands lie at or near their edges, and where its own levels pointed to a narrower gap. So a place that symmetry doesn't fix is usually taken from those bands, and is only rough.", "Spin–orbit coupling, which is left out, splits a partly filled f shell, and may change this gap markedly.", "Coordinates of k are in the reciprocal axes of the conventional cell.", "The remaining notes are on the crystal's structure and ground state.", "A partly filled 5f shell has several states in r²SCAN, and a calculation can end in one that is up to 0.1 eV per atom above the lowest, with another gap and another ranking of the magnetic orders. An order of the 5f electrons can distort a crystal far more here than it really does: in our tests it strained a cubic one by 3.5%.", "r²SCAN puts the filled 5f levels of plutonium too high and the empty ones too low, so the real gap may be much wider than r²SCAN's, as it was by 1.5 to 2 eV in our tests of three dioxides.", "r²SCAN+rVV10 can choose the wrong magnetic order, or give one to a crystal that really has none."], "caution": "The crystal's structure or ground state is in some doubt; see the notes after the results.", "values": {"band_gap_eV": 3.33, "gap_type": "indirect", "valence_top_at": "near k = (0.42, 0.22, −0.52)", "conduction_bottom_at": "zone-boundary point k = (0, 0.5, 0)", "least_direct_gap_eV": 3.4, "least_direct_gap_at": "zone-boundary point k = (0, 0.5, 0)", "band_gap_with_spin_orbit_eV": null}, "structure": {"cell": {"a": 5.396, "b": 7.324, "c": 7.84, "alpha": 111.53, "beta": 95.41, "gamma": 97.85}, "sites": [["Ba", "1a", 0, 0, 0], ["Pu", "2i", 0.4989, 0.3227, 0.681], ["Cl", "2i", 0.007, 0.7238, 0.2277], ["Cl", "2i", 0.2063, 0.3722, 0.3903], ["Cl", "2i", 0.3685, 0.9305, 0.6536], ["Cl", "2i", 0.4495, 0.6988, 0.9516]], "relaxed_in": "r²SCAN+rVV10", "starting_structure": "a calculated one from the Alexandria database"}, "ground_state": {"method": "r²SCAN+rVV10", "program": "dft", "energy_above_hull_meV_per_atom": 12, "band_gap_eV": 0.82, "band_gap_with_spin_orbit_eV": 0.66, "magnetic_order": "ferromagnetic", "kind_of_order_is_decided_in_this_method": false}, "notes_on_the_results": {"notes": ["Both edges belong to the majority spin.", "HSE06 with spin–orbit coupling isn't set up here for magnets. The change that the coupling makes in r²SCAN+rVV10 would leave a gap of 3.18 eV, but what it does to this partly filled shell there needn't hold in HSE06.", "The remaining notes are on the crystal's structure and ground state.", "The crystal's relaxation began in space group C2/m with 11 atoms in the primitive cell, and didn't keep that symmetry.", "The ground state's moments on plutonium are the spins alone, without the orbital moments that spin–orbit coupling brings. The real moments on plutonium, and their order, may be quite different, or they may vanish.", "The magnetic order is undecided, since the lowest states are too close to rank with confidence.", "The gap depends on the order: in r²SCAN+rVV10 and on the same k-points, another state, with opposed spins and no net moment, has a gap that is 0.06 eV wider."]}, "run_times": {"this_property": ["HSE06 single point with band energies, 2 runs (11 atoms, 36 k-points, bands at 8 k-points, spin-polarised): 9.1 to 16 min each on 16 vCPUs (Intel Xeon).", "PBEsol+U single point, 2 runs (11 atoms, 12 k-points, spin-polarised): 11 to 64 s each on 4 vCPUs (Intel Xeon).", "PBEsol+U search for the lowest filling of the orbitals (11 atoms, 12 k-points, spin-polarised, light settings): 2.0 min on 4 vCPUs (Intel Xeon).", "Together these used 6.9 vCPU-hours."]}}